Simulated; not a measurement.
{"formula": "CaPd5Sb3", "space_group": "Cmcm", "property": "electric field gradients and quadrupole couplings", "method": {"name": "r²SCAN", "program": "our DFT code", "known_error": "In our tests on 74 crystals, 83 quadrupole couplings of various elements lay typically 10% from the measured ones, and within 25% four times in five, though small ones can be far off."}, "notes": ["The gradients are for atoms at rest. Vzz is the tensor's principal value of largest size. A coupling is the size of eQVzz/h, for the isotope's tabulated quadrupole moment Q (Stone, IAEA, INDC(NDS)-0833, 2021). A site's number counts its element's sites in the structure's order.", "Spin–orbit coupling is left out, which can move the gradients at and beside Sb. In our tests it moved some heavy elements' by next to nothing, and Bi's in Bi₂Se₃ by over half."], "caution": "Some of these results are doubtful; see the notes after them.", "structure": {"cell": {"a": 4.091, "b": 14.085, "c": 13.117}, "sites": [["Ca", "4c", 0, 0.1078, 0.25], ["Pd", "4a", 0, 0, 0], ["Pd", "8f", 0, 0.1953, 0.5609], ["Pd", "8f", 0, 0.4489, 0.1447], ["Sb", "4c", 0, 0.8694, 0.25], ["Sb", "8f", 0, 0.3795, 0.5492]], "relaxed_in": "r²SCAN", "starting_structure": "a calculated one from the Alexandria database"}, "values": {"sites": {"Ca": {"Vzz_1e21_V_per_m2": 1.1, "asymmetry": 0.29, "isotope": "43Ca", "quadrupole_coupling_size_MHz": 1.09, "highest_NQR_line_MHz": 0.231}, "Pd1": {"Vzz_1e21_V_per_m2": -4.08, "asymmetry": 0.72, "isotope": "105Pd", "quadrupole_coupling_size_MHz": 65.1, "highest_NQR_line_MHz": 18.0}, "Pd2": {"Vzz_1e21_V_per_m2": 2.2, "asymmetry": 0.62, "isotope": "105Pd", "quadrupole_coupling_size_MHz": 35.1, "highest_NQR_line_MHz": 9.88}, "Pd3": {"Vzz_1e21_V_per_m2": -3.39, "asymmetry": 0.03, "isotope": "105Pd", "quadrupole_coupling_size_MHz": 54.2, "highest_NQR_line_MHz": 16.2}, "Sb1": {"Vzz_1e21_V_per_m2": 0.6, "asymmetry": 0.7, "Vzz_axis": "along a", "isotope": "121Sb", "quadrupole_coupling_size_MHz": 7.94, "highest_NQR_line_MHz": 2.21}, "Sb2": {"Vzz_1e21_V_per_m2": -2.37, "asymmetry": 0.14, "Vzz_axis": "along c", "isotope": "121Sb", "quadrupole_coupling_size_MHz": 31.2, "highest_NQR_line_MHz": 9.32}}}, "ground_state": {"method": "r²SCAN", "program": "our DFT code", "energy_above_hull_meV_per_atom": 58, "magnetic_order": "none"}, "notes_on_the_results": {"notes": ["At Sb1, a coarser mesh of k-points changes the gradient by 14%.", "At Sb2, a coarser mesh of k-points changes the gradient by 6%.", "By Löwdin's projections, Sb1's p orbital along the axis of Vzz holds 1.12 electrons, and the two across it 1.16 each on average; Sb2's p orbital along the axis of Vzz holds 1.24 electrons, and the two across it 1.17 each on average. These counts move charge from anions to cations, so they compare only between sites with like neighbours, and to about 0.03 electron. In our tests an imbalance of under 0.2 electron followed the gradient poorly.", "The gradient at Pd1, Pd2 and Pd3 is what is left of large parts that cancel. In our repeats of gradients over 0.3 × 10²¹ V/m² that passed our other checks, our DFT code's and VASP's sizes differed by over a quarter at 3 of 36 sites of Pd and 12 of 55 of Pt.", "At Ca, Pd1, Pd2 and Pd3, a coarser mesh of k-points may change the gradient by up to a quarter, or by 0.04 × 10²¹ V/m² where it is small."]}, "run_times": {"this_property": ["Our DFT code, r²SCAN single point with electric field gradients, 2 runs (18 atoms): 27 s (240 k-points) and 59 s (576 k-points) on 16 vCPUs (Intel Xeon).", "Our DFT code, r²SCAN single point (18 atoms, 240 k-points): 35 s on 16 vCPUs (Intel Xeon).", "Together these used 32 vCPU-minutes."]}}